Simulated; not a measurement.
{"material": "amorphous Ge₂₁Sb₅Te₇₄", "family": "selector and phase-change alloys", "design": {"base": "Te", "second": "Sb", "second_percent": 5, "third": "Ge", "third_percent": 21, "fourth": null, "fourth_percent": 0}, "nominal_atomic_percent": {"Ge": 21.0, "Sb": 5.0, "Te": 74.0}, "method": "One cell of this glass, which learned potentials quenched from the melt and DFT then relaxed. One cell's values scatter about the glass's. The melts were cooled under a load, which was chosen to bring six trial glasses near their measured densities. So fast a quench leaves more disorder than a real glass has, and the composition may really crystallise or unmix. VASP then calculated the cells in r²SCAN+rVV10 at one k-point, without spin. A cell counts as relaxed if no force is over 0.15 eV/Å. A learned potential proposes how the ions follow a strain or a field, and directions in which it slides are pinned. That can leave one cell's modulus a fifth too high. The moduli are Voigt's averages, an upper bound. Neighbours are counted within 0.4 Å of the sum of their covalent radii but not across four-membered rings, and their means are over the atoms. The mean bond length averages each kind of bond's median. The formation energy is from the elements' crystals and molecules, whose runs had their own cutoff and k-meshes, with no correction. The electrons' responses are plain r²SCAN's. The spectrum is of independent electrons on a finer mesh, with the empty bands raised by HSE06's shift. Tauc's line is fitted where α is 100,000 to 400,000 per cm. The index is at 1550 nm, from that spectrum alone. The index leaves out the defects' absorption, below the Tauc gap or under 0.25 eV in r²SCAN. A nearly gapless cell's index can be a fifth from the others'.", "check_against_measurements": {"summary": "Against measurements on chalcogenide films and glasses, this method's mean error, and its root-mean-square error in a change, were: density 3% low and 4% (32 cases, and 1 with no value); Young's modulus 14% low and 20% (32 cases); index 7% high and 11% (18 cases); dielectric constant κ 4% high and 24% (8 cases, and 2 with no value); Tauc gap 22% low and 29% (27 cases). Over amorphous materials of all sorts, they were 1% high and 2% for 50 bond lengths, and 1% high and 13% for 53 coordination numbers. Between like materials the Tauc gap did no better than predicting no change. There were too few cases to judge dielectric constant κ. No formation energy or thermal conductivity was compared.", "properties": {"density": {"bar": "met", "least_change_taken_as_resolved": "10%"}, "Young's modulus": {"bar": "missed, with an error in a change of 20%, against a bar of 13% and 44% for predicting no change", "least_change_taken_as_resolved": "22%"}, "refractive index": {"bar": "missed, with an error in a change of 11%, against a bar of 3.5% and 22% for predicting no change", "least_change_taken_as_resolved": "13%"}, "mean bond length": {"bar": "missed, with an error in a change of 2.7% among films, against a bar of 2% and 22% for predicting no change", "least_change_taken_as_resolved": "4%"}, "mean coordination number": {"bar": "missed, with an error in a change of 13% (15% among films), against a bar of 10% and 69% for predicting no change", "least_change_taken_as_resolved": "17%"}}, "failed": {"Tauc gap, between like materials": "an error in a change of 29%, against a bar of 9% and 24% for predicting no change"}}, "atoms_in_the_cell": {"Ge": 21, "Sb": 4, "Te": 73}, "density_g_per_cm3": 5.55, "youngs_modulus_gpa": 21.728, "mean_coordination": 2.571, "mean_bond_length_angstrom": 2.741, "formation_energy_ev_per_atom": 0.065, "bulk_modulus_gpa": 16.705, "shear_modulus_gpa": 8.466, "failures": [], "structure_from_the_learned_potential": {"cubic_cell_side_angstrom": 14.944, "positions_angstrom": {"Ge": [[11.26, 5.258, 12.015], [3.503, 3.331, 12.197], [2.987, 7.067, 13.396], [8.345, 0.655, 3.065], [9.352, 4.114, 2.947], [14.582, 14.796, 7.974], [13.719, 3.588, 5.227], [7.375, 4.217, 10.074], [2.589, 13.505, 5.95], [12.391, 6.523, 2.578], [12.504, 13.466, 13.42], [5.808, 13.57, 11.144], [6.283, 6.416, 7.333], [4.98, 0.01, 0.059], [14.238, 6.482, 13.676], [8.323, 0.559, 9.413], [9.355, 12.187, 10.611], [10.972, 12.475, 1.743], [7.342, 11.732, 3.958], [3.417, 3.414, 0.884], [6.947, 13.213, 7.074]], "Sb": [[3.279, 5.455, 9.139], [6.178, 8.582, 10.732], [5.829, 9.491, 14.78], [12.793, 8.202, 10.434]], "Te": [[9.883, 6.416, 1.894], [0.314, 13.776, 10.348], [6.683, 0.494, 5.369], [10.238, 10.091, 0.834], [5.357, 4.009, 7.717], [8.893, 11.248, 13.417], [6.992, 13.959, 1.364], [14.878, 3.874, 7.559], [5.42, 9.221, 4.491], [3.81, 11.194, 1.09], [14.304, 9.099, 7.975], [14.809, 3.03, 11.238], [9.445, 2.813, 14.258], [7.686, 9.563, 2.372], [2.697, 11.48, 7.591], [6.687, 11.296, 9.808], [13.537, 12.485, 2.258], [1.682, 0.86, 6.724], [8.308, 6.552, 8.978], [8.039, 10.251, 6.201], [13.872, 0.488, 14.468], [11.853, 13.889, 10.901], [11.829, 5.742, 9.528], [3.446, 4.435, 4.903], [11.694, 2.03, 5.67], [4.64, 13.758, 4.376], [4.876, 2.593, 2.991], [1.616, 12.357, 3.781], [2.955, 13.15, 9.793], [0.576, 8.212, 0.368], [13.083, 11.568, 9.456], [6.998, 6.503, 4.818], [1.53, 4.779, 2.82], [1.45, 9.236, 9.872], [9.784, 8.229, 5.425], [8.57, 4.149, 5.399], [13.2, 14.55, 4.13], [1.472, 9.864, 4.927], [10.714, 9.943, 9.266], [7.458, 3.289, 1.3], [0.896, 6.796, 11.053], [12.884, 1.723, 8.58], [2.754, 2.433, 9.927], [1.346, 3.764, 13.594], [4.372, 12.795, 13.656], [11.231, 2.348, 2.76], [1.675, 6.003, 6.656], [8.212, 14.666, 11.879], [3.927, 9.464, 12.345], [9.373, 2.824, 8.917], [9.503, 13.672, 7.994], [13.23, 11.002, 13.567], [4.887, 7.023, 0.768], [8.254, 8.528, 12.889], [13.294, 13.004, 6.556], [13.106, 9.065, 2.524], [12.127, 9.7, 5.154], [8.706, 4.942, 12.603], [1.457, 14.354, 13.969], [2.735, 0.71, 1.366], [13.633, 4.977, 0.939], [9.706, 13.209, 3.902], [5.438, 2.211, 13.614], [4.882, 5.583, 11.932], [0.164, 2.378, 3.358], [3.179, 8.433, 2.945], [11.763, 7.503, 13.304], [12.969, 6.061, 5.065], [10.268, 14.02, 14.693], [4.407, 8.064, 8.092], [5.774, 0.158, 8.816], [1.023, 10.954, 14.647], [12.423, 3.036, 12.759]]}}, "structure_relaxed_by_dft": {"cubic_cell_side_angstrom": 15.021, "positions_angstrom": {"Ge": [[11.423, 5.376, 12.084], [3.496, 3.274, 12.22], [3.178, 6.985, 13.681], [8.324, 0.672, 3.137], [9.284, 4.177, 2.903], [14.605, 14.95, 7.997], [13.767, 3.576, 5.145], [7.369, 4.208, 10.185], [2.495, 13.494, 6.114], [12.424, 6.64, 2.438], [12.644, 13.548, 13.462], [5.995, 13.542, 11.306], [6.332, 6.433, 7.406], [5.056, 14.994, 0.008], [14.338, 7.105, 13.9], [8.318, 0.542, 9.404], [9.469, 12.219, 10.517], [11.095, 12.654, 1.75], [7.259, 11.773, 3.903], [3.403, 3.318, 0.915], [6.952, 13.233, 7.14]], "Sb": [[3.193, 5.56, 9.08], [6.248, 8.608, 10.869], [5.981, 9.651, 14.981], [12.745, 8.405, 10.398]], "Te": [[9.917, 6.417, 1.761], [0.31, 13.99, 10.403], [6.684, 0.394, 5.456], [10.354, 10.221, 0.819], [5.249, 4.066, 7.799], [9.046, 11.307, 13.44], [7.037, 14.055, 1.411], [14.893, 3.888, 7.51], [5.484, 9.313, 4.59], [3.861, 11.265, 1.158], [14.509, 8.974, 8.179], [14.782, 2.942, 11.241], [9.335, 2.935, 14.215], [7.801, 9.568, 2.42], [2.65, 11.503, 7.827], [6.718, 11.267, 9.864], [13.661, 12.597, 2.342], [1.66, 0.861, 6.742], [8.35, 6.514, 9.052], [8.056, 10.367, 6.19], [14.093, 0.429, 14.474], [11.953, 13.878, 10.914], [11.978, 5.845, 9.594], [3.425, 4.213, 4.929], [11.651, 2.138, 5.625], [4.584, 13.698, 4.572], [4.814, 2.336, 2.98], [1.598, 12.316, 3.946], [2.914, 13.359, 9.841], [0.726, 8.519, 0.562], [13.338, 11.681, 9.537], [6.944, 6.57, 4.859], [1.613, 4.677, 2.778], [1.472, 9.002, 10.265], [9.688, 8.231, 5.394], [8.542, 4.171, 5.367], [13.15, 14.672, 4.187], [1.479, 9.76, 4.997], [10.901, 10.151, 8.988], [7.443, 3.343, 1.191], [0.72, 6.639, 11.528], [12.911, 1.822, 8.561], [2.705, 2.445, 9.942], [1.322, 3.645, 13.619], [4.485, 12.772, 13.755], [11.261, 2.506, 2.746], [1.703, 5.995, 6.492], [8.361, 14.742, 11.872], [3.96, 9.372, 12.498], [9.315, 2.827, 8.883], [9.552, 13.716, 8.015], [13.35, 11.074, 13.722], [5.075, 7.114, 0.83], [8.397, 8.6, 13.044], [13.341, 13.122, 6.599], [12.884, 9.299, 2.68], [12.12, 9.655, 5.381], [8.826, 5.109, 12.521], [1.583, 14.392, 13.83], [2.778, 0.603, 1.296], [13.848, 5.208, 0.7], [9.664, 13.317, 3.847], [5.526, 2.022, 13.415], [4.815, 5.542, 11.921], [0.113, 2.302, 3.275], [3.249, 8.43, 3.05], [11.786, 7.669, 13.45], [13.115, 6.07, 4.89], [10.454, 14.197, 14.772], [4.493, 8.102, 8.19], [5.749, 0.056, 8.954], [1.08, 11.198, 14.688], [12.452, 3.084, 12.805]]}}, "run_times": ["melt and quench on a learned NEP in LAMMPS, and an anneal on PET-MAD-S 1.6, 6 runs (98 to 102 atoms): 662 to 1,082 s each on 4 vCPUs (AMD EPYC, Intel Xeon).", "r²SCAN+rVV10 relaxation in VASP, 6 runs (98 to 102 atoms): 725 to 3,496 s each on 16 vCPUs (AMD EPYC).", "a step, with no result, 4 runs: 120 to 151 s each on 16 vCPUs (AMD EPYC).", "r²SCAN+rVV10 elastic constants in VASP, 6 runs (98 to 102 atoms): 1,049 to 3,464 s each on 16 vCPUs (AMD EPYC, Intel Xeon).", "HSE06 levels in VASP, 4 runs (98 to 102 atoms): 194 to 358 s each on 16 vCPUs (AMD EPYC, Intel Xeon).", "r²SCAN optical spectrum in VASP, 4 runs (98 to 102 atoms): 432 to 881 s each on 16 vCPUs (AMD EPYC, Intel Xeon)."]}